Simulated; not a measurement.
{"formula": "Sn", "space_group": "I4_1/amd", "property": "relaxed structure and formation energy", "method": {"name": "r²SCAN", "program": "dft", "known_error": "On elements in our tests, it missed measured volumes by 1.5% on average. Its competing phases and elements may have used any of our builds. Put on one zero, their energies agreed within 0.13 meV per atom in nine of ten, but about one magnetic run in fifty ended in another state."}, "notes": ["A learned potential took the relaxation's first steps, and DFT finished it. No distortion of lower symmetry was looked for, except any that an order of spins or orbitals brings, so the crystal may be unstable against one.", "The values with spin–orbit coupling rest on a further run, with no atom moved. All the others leave it out.", "The hull is built from a list of measured and predicted phases of these elements, in the same method. Most of those were relaxed by a learned potential and then loosely by DFT, which in a few left the potential's cell as it was.", "The states at the Fermi level are averaged over about 0.1 eV.", "A crystal with this formula and space group has been made, but this one began from another, predicted structure, and needn't have the same arrangement of atoms.", "The formation energy is relative to grey Sn.", "r²SCAN puts grey tin, the reference for Sn, about 0.1 eV per atom too far below white tin, the metal (against the real difference in Mehl et al., arXiv:2010.07168). So a metal's formation energy can be about 0.1 eV too high for each Sn atom, as our fit to measured intermetallics also finds, with a wide scatter. That changes its energy above the hull only where elemental Sn is a competing phase."], "caution": "Some of these results are doubtful; see the notes after them.", "structure": {"origin_choice": 2, "cell": {"a": 8.507, "c": 3.135}, "sites": [["Sn", "8c", 0, 0, 0]], "relaxed_in": "r²SCAN", "before_relaxation": {"source": "a calculated one from the Open Quantum Materials Database", "space_group": "I4_1/amd", "origin_choice": 2, "cell": {"a": 8.42, "c": 3.187}, "sites": [["Sn", "8c", 0, 0, 0]]}}, "values": {"formation_energy_eV_per_atom": 0.227, "energy_above_hull_meV_per_atom": 227, "cohesive_energy_eV_per_atom": 3.03, "band_gap_eV": 0.0, "states_at_fermi_level_per_eV_per_atom": 0.57, "unenhanced_sommerfeld_coefficient_mJ_per_K2_per_mol_of_atoms": 1.34, "density_g_per_cm3": 6.95, "volume_Å3_per_atom": 28.36, "magnetic_order": "none", "formation_energy_with_spin_orbit_eV_per_atom": 0.23, "band_gap_with_spin_orbit_eV": 0.0, "states_at_fermi_level_with_spin_orbit_per_eV_per_atom": 0.57, "dimensions_of_bonding": 3, "is_polar": false, "nearest_neighbours_Å": {"Sn–Sn": 3.11}, "neighbours": {"Sn": "6 Sn (4 at 3.11 and 2 at 3.14 Å) [octahedron, angles 75 to 105°]"}}, "measured": ["Measured on Sn (β (white), I41/amd): Sommerfeld coefficient 1.78 mJ/(K²·mol of atoms).", "Measured on Sn (α): band gap 0.0 eV (300 K, direct).", "Measured on Sn (α, Fd-3m): band gap 0.0 eV (0 K).", "Measured on Sn (α (gray tin), Fd-3m): band gap 0.0 eV (zero-gap).", "Measured on Sn (phase not stated): cohesive energy 301 kJ/mol, or 3.12 eV per atom (atomization enthalpy at 0 K).", "Measured on Sn (α, Fd-3m): cohesive energy 3.14 eV per atom (0 K).", "Measured on Sn (phase not stated): density 7.3 g/cm³ (293 K, higher of two allotrope values).", "Measured on Sn (grey, Fd-3m): formation enthalpy -2.1 kJ/mol (298 K).", "Measured on Sn (grey, Fd-3m): formation enthalpy -2.09 kJ/mol (298 K, relative to white Sn).", "Measured on Sn (grey tin, Fd-3m): formation enthalpy -2.09 kJ/mol (298 K, relative to white tin).", "Measured on Sn (I4/mmm): volume 29.51 Å³/atom (diffraction)."], "notes_on_the_results": {"notes": ["In a separate calculation of its elastic constants at 0 K, a strain lowered the structure's energy, so it came out mechanically unstable. These values are for it undistorted.", "Another structure of this formula, a measured one (COD 9008568) in space group Fd-3m, lies 227 meV per atom below the crystal. That structure has a formation energy of 0.000 eV per atom and 35.6 Å³ per atom, and is listed with 2 atoms in its primitive cell. On its own mesh of k-points, that structure's gap is zero in r²SCAN.", "No moments survive from a start with parallel spins."]}, "run_times": {"relaxation_and_ground_state": ["The learned potential PET-MAD, first guess at the structure, which DFT may not use (4 atoms): 13 s on 4 vCPUs (AMD EPYC).", "r²SCAN single point (4 atoms, 81 k-points, spin-polarised): 9 s on 4 vCPUs (Intel Xeon).", "r²SCAN relaxation (4 atoms, 375 k-points, 4 steps): 14 s on 4 vCPUs (Intel Xeon).", "r²SCAN relaxation (4 atoms, 2,187 k-points, 5 steps): 13 s on 16 vCPUs (Intel Xeon).", "r²SCAN single point with band energies (4 atoms, 375 k-points, bands at 229 k-points): 14 s on 4 vCPUs (Intel Xeon).", "r²SCAN single point with density of states (4 atoms, 1,536 k-points): 24 s on 4 vCPUs (Intel Xeon).", "r²SCAN+SOC single point with density of states (4 atoms, 1,536 k-points): 10 s on 16 vCPUs (AMD EPYC).", "Together these used 11 vCPU-minutes."]}}